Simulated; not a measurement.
{"formula": "Ca2AuZn4Si3", "space_group": "P-4m2", "property": "relaxed structure and formation energy", "method": {"name": "r²SCAN", "program": "dft", "known_error": "On alloys and other crystals with few anions or none in our tests, it missed measured formation enthalpies by 0.05 eV per atom and volumes by 1.5% on average. Its competing phases and elements may have used any of our builds. Put on one zero, their energies agreed within 0.13 meV per atom in nine of ten, but about one magnetic run in fifty ended in another state."}, "notes": ["A learned potential took the relaxation's first steps, and DFT finished it. No distortion of lower symmetry was looked for, except any that an order of spins or orbitals brings, so the crystal may be unstable against one.", "The values with spin–orbit coupling rest on a further run, with no atom moved. All the others leave it out.", "The hull is built from a list of measured and predicted phases of these elements, in the same method. Most of those were relaxed by a learned potential and then loosely by DFT, which in a few left the potential's cell as it was.", "In our tests the cohesive energies of 22 transition metals missed by 0.4 eV per atom on average, and a compound carries its elements' errors in proportion.", "The states at the Fermi level are averaged over about 0.1 eV.", "A label such as Zn1 counts that element's sites, in the structure's order.", "The formation energy is relative to fcc Ca, fcc Au, hcp Zn and diamond Si.", "Our list of phases has no other structure of this formula, so none was compared."], "values": {"formation_energy_eV_per_atom": -0.374, "energy_above_hull_meV_per_atom": 66, "cohesive_energy_eV_per_atom": 3.12, "band_gap_eV": 0.0, "states_at_fermi_level_per_eV_per_atom": 0.23, "unenhanced_sommerfeld_coefficient_mJ_per_K2_per_mol_of_atoms": 0.54, "density_g_per_cm3": 5.72, "volume_Å3_per_atom": 18.08, "magnetic_order": "none", "formation_energy_with_spin_orbit_eV_per_atom": -0.378, "band_gap_with_spin_orbit_eV": 0.0, "states_at_fermi_level_with_spin_orbit_per_eV_per_atom": 0.23, "dimensions_of_bonding": 3, "is_polar": false, "nearest_neighbours_Å": {"Zn–Si": 2.38, "Au–Zn": 2.56, "Ca–Zn": 3.13}, "neighbours": {"Ca": "8 Zn (4 at 3.13 and 4 at 3.36 Å), 6 Si (4 at 3.14 and 2 at 3.40 Å) and 2 Au at 3.40 Å", "Au": "4 Zn at 2.56 Å, 4 Si at 2.90 Å and 4 Ca at 3.40 Å [distorted cuboctahedron]", "Zn1 and Zn2": "4 Si at 2.51 Å, 4 Zn at 2.90 Å and 4 Ca at 3.36 Å", "Zn3": "3 Si (1 at 2.38 and 2 at 2.56 Å), 2 Au at 2.56 Å and 4 Ca at 3.13 Å", "Si1": "4 Zn at 2.56 Å, 4 Au at 2.90 Å and 4 Ca at 3.40 Å [distorted cuboctahedron]", "Si2": "5 Zn (1 at 2.38 and 4 at 2.51 Å) and 4 Ca at 3.14 Å"}, "lowest_mixture_of_other_formulas": [{"formula": "Ca2AuSi3", "space_group": "Fmmm", "share_of_atoms": 0.502, "formation_energy_eV_per_atom": -0.688, "structure_is_by_analogy": true}, {"formula": "Ca4Zn51", "space_group": "R-3", "share_of_atoms": 0.392, "formation_energy_eV_per_atom": -0.196, "structure_is_from": "the Materials Project"}, {"formula": "CaAu4Zn9", "space_group": "I4/mcm", "share_of_atoms": 0.057, "formation_energy_eV_per_atom": -0.314, "structure_is_by_analogy": true}, {"formula": "Si", "share_of_atoms": 0.049}], "energy_above_that_mixture_meV_per_atom": 66}, "structure": {"cell": {"a": 4.103, "c": 10.743}, "sites": [["Ca", "2g", 0, 0.5, 0.2522], ["Au", "1a", 0, 0, 0], ["Zn", "1c", 0.5, 0.5, 0.5], ["Zn", "1d", 0, 0, 0.5], ["Zn", "2g", 0, 0.5, 0.857], ["Si", "1b", 0.5, 0.5, 0], ["Si", "2g", 0, 0.5, 0.6351]], "relaxed_in": "r²SCAN", "before_relaxation": {"source": "a calculated one from the Alexandria database", "space_group": "P-4m2", "cell": {"a": 4.145, "c": 10.839}, "sites": [["Ca", "2g", 0, 0.5, 0.2527], ["Au", "1a", 0, 0, 0], ["Zn", "1c", 0.5, 0.5, 0.5], ["Zn", "1d", 0, 0, 0.5], ["Zn", "2g", 0, 0.5, 0.8568], ["Si", "1b", 0.5, 0.5, 0], ["Si", "2g", 0, 0.5, 0.6352]]}}, "notes_on_the_results": {"notes": ["No lower state came from starting with parallel spins."]}, "run_times": {"relaxation_and_ground_state": ["The learned potential PET-MAD, first guess at the structure, which DFT may not use (10 atoms): 18 s on 4 vCPUs (AMD EPYC).", "r²SCAN single point, 5 runs (10 atoms): from 11 s (196 k-points, light settings) to 24 s (486 k-points) on 4 vCPUs (AMD EPYC), summing to 91 s.", "r²SCAN relaxation (10 atoms, 200 k-points, 6 steps): 26 s on 4 vCPUs (AMD EPYC).", "r²SCAN relaxation (10 atoms, 486 k-points, 5 steps): 13 s on 16 vCPUs (AMD EPYC).", "r²SCAN single point with band energies (10 atoms, 256 k-points, bands at 126 k-points): 14 s on 16 vCPUs (AMD EPYC).", "r²SCAN single point with density of states (10 atoms, 147 k-points, 1,176-point k-mesh for the density of states): 22 s on 4 vCPUs (AMD EPYC).", "r²SCAN+SOC single point with density of states (10 atoms, 147 k-points, 1,176-point k-mesh for the density of states): 31 s on 16 vCPUs (AMD EPYC).", "Together these used 26 vCPU-minutes."]}}